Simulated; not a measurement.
{"formula": "CuC6N2H4SCl", "space_group": "Ima2", "property": "Raman spectrum", "method": {"name": "harmonic modes at Γ, from force constants by displacements in r²SCAN+rVV10, and Born charges and Raman tensors by perturbation theory in r²SCAN, with Placzek's formula for a powder's areas at 532 nm and 300 K, off resonance", "program": "The DFT code, with our own scripts for the modes, their symmetries and their areas", "known_error": "In our tests on 40 insulators, half of 110 measured Raman lines were met within 1.4%, and nine in ten within 7%; the line of largest area was the one that is measured strongest in 8 of 10 crystals (whose spectra we took from memory), and no efficiency was set against a measured one."}, "notes": ["Strongest means of largest area. Widths aren't calculated, and a narrow line may stand taller.", "Only a few kinds of bond are examined in naming a mode's motion, so it may also stretch others.", "Polar modes are given at their transverse frequencies, with only the Raman area that is scattered within about 15 cm⁻¹ of those. Their longitudinal and oblique waves scatter at other frequencies, and are left out of the lines, the total and the shares.", "Copper's filled 3d levels lie too high in r²SCAN, which often makes the gap far too narrow, so the electrons' response may be several times too large.", "Stability away from Γ wasn't calculated.", "The remaining notes are on the crystal's structure and ground state.", "r²SCAN binds monovalent Cu in halides too weakly against divalent Cu and the metal, by 0.3 to 0.5 eV for each Cu atom in our tests against measurement. So it makes the real CuCl, CuBr and CuI unstable, and halides with less Cu too stable.", "r²SCAN+rVV10 puts Cu's and Ag's filled d levels too high, so such a compound's gap is typically 0.6 to 1.1 eV too narrow, and can close."], "caution": "Some of these results are doubtful; see the notes after them.", "structure": {"cell": {"a": 12.108, "b": 3.728, "c": 15.456}, "sites": [["Cu", "4a", 0, 0, 0], ["C", "8c", 0.1323, 0.2376, 0.3085], ["C", "8c", 0.191, 0.1227, 0.8794], ["C", "8c", 0.1914, 0.0973, 0.2408], ["N", "8c", 0.1474, 0.5238, 0.4518], ["H", "8c", 0.043, 0.2559, 0.8082], ["H", "8c", 0.1472, -0.0135, 0.186], ["S", "4b", 0.25, 0.6522, 0.5137], ["Cl", "4a", 0, 0, 0.5948]], "relaxed_in": "r²SCAN+rVV10", "starting_structure": "a measured one from the Crystallography Open Database"}, "values": {"lines_allowed_by_symmetry": 87, "strongest_line_cm-1": 102, "strongest_line_percent_of_area": 14, "strongest_line_efficiency_1e-9_per_cm_per_sr": 2700, "total_efficiency_1e-9_per_cm_per_sr": 20000, "lines": [{"frequency_cm-1": 32, "symmetry": "B1", "area_percent_of_strongest": null, "kinetic_energy_and_motion": "Cu 54%, Cl 18%, C 17%"}, {"frequency_cm-1": 46, "symmetry": "B2", "area_percent_of_strongest": null, "kinetic_energy_and_motion": "C 40%, Cl 39%"}, {"frequency_cm-1": 47, "symmetry": "A2", "area_percent_of_strongest": null, "kinetic_energy_and_motion": "Cu 42%, C 33%, Cl 17%"}, {"frequency_cm-1": 62, "symmetry": "B1", "area_percent_of_strongest": 2, "kinetic_energy_and_motion": "C 36%, Cl 23%; turns C₆H₄N₂S groups"}, {"frequency_cm-1": 78, "symmetry": "A1", "area_percent_of_strongest": 39, "kinetic_energy_and_motion": "C 40%, S 38%, N 21%; shifts C₆H₄N₂S groups"}, {"frequency_cm-1": 81, "symmetry": "B2", "area_percent_of_strongest": 4, "kinetic_energy_and_motion": "C 46%, S 18%; turns C₆H₄N₂S groups"}, {"frequency_cm-1": 91, "symmetry": "B1", "area_percent_of_strongest": 24, "kinetic_energy_and_motion": "Cl 40%, C 27%, Cu 23%"}, {"frequency_cm-1": 94, "symmetry": "B2", "area_percent_of_strongest": "<1", "kinetic_energy_and_motion": "Cu 44%, S 35%"}, {"frequency_cm-1": 102, "symmetry": "A1", "area_percent_of_strongest": 100, "kinetic_energy_and_motion": "C 62%, S 22%; turns C₆H₄N₂S groups"}, {"frequency_cm-1": 107, "symmetry": "B1", "area_percent_of_strongest": "<1", "kinetic_energy_and_motion": "C 51%, Cl 21%; turns C₆H₄N₂S groups"}, {"frequency_cm-1": 108, "symmetry": "B2", "area_percent_of_strongest": "<1", "kinetic_energy_and_motion": "Cl 52%, C 21%"}, {"frequency_cm-1": 126, "symmetry": "A2", "area_percent_of_strongest": 9, "kinetic_energy_and_motion": "C 44%, Cu 29%; turns C₆H₄N₂S groups"}, {"frequency_cm-1": 130, "symmetry": "A1", "area_percent_of_strongest": 75, "kinetic_energy_and_motion": "Cu 50%, S 19%, C 18%"}, {"frequency_cm-1": 162, "symmetry": "A2", "area_percent_of_strongest": 7, "kinetic_energy_and_motion": "C 60%, N 26%; turns C₆H₄N₂S groups"}, {"frequency_cm-1": 175, "symmetry": "B1", "area_percent_of_strongest": 28, "kinetic_energy_and_motion": "Cl 76%, Cu 17%"}, {"frequency_cm-1": 184, "symmetry": "B2", "area_percent_of_strongest": 5, "kinetic_energy_and_motion": "Cl 77%, Cu 16%"}, {"frequency_cm-1": 189, "symmetry": "A2", "area_percent_of_strongest": 4, "kinetic_energy_and_motion": "Cl 69%, Cu 27%"}, {"frequency_cm-1": 193, "symmetry": "A1", "area_percent_of_strongest": 17, "kinetic_energy_and_motion": "Cl 78%, Cu 18%"}, {"frequency_cm-1": 209, "symmetry": "A2", "area_percent_of_strongest": "<1", "kinetic_energy_and_motion": "S 42%, C 30%, N 18%; shifts C₆H₄N₂S groups"}, {"frequency_cm-1": 211, "symmetry": "B2", "area_percent_of_strongest": "<1", "kinetic_energy_and_motion": "Cu 42%, C 29%, S 21%"}, {"frequency_cm-1": 215, "symmetry": "A1", "area_percent_of_strongest": 7, "kinetic_energy_and_motion": "C 62%, S 21%; bends C₆H₄N₂S groups"}, {"frequency_cm-1": 218, "symmetry": "B2", "area_percent_of_strongest": "<1", "kinetic_energy_and_motion": "Cu 42%, C 39%"}, {"frequency_cm-1": 245, "symmetry": "B1", "area_percent_of_strongest": 7, "kinetic_energy_and_motion": "Cu 52%, S 18%"}, {"frequency_cm-1": 300, "symmetry": "A2", "area_percent_of_strongest": 1, "kinetic_energy_and_motion": "N 57%, C 32%; bends C₆H₄N₂S groups"}, {"frequency_cm-1": 313, "symmetry": "B1", "area_percent_of_strongest": "<1", "kinetic_energy_and_motion": "N 61%, C 20%; bends C₆H₄N₂S groups"}, {"frequency_cm-1": 406, "symmetry": "B2", "area_percent_of_strongest": "<1", "kinetic_energy_and_motion": "C 51%, H 26%, N 17%; bends C₆H₄N₂S groups"}, {"frequency_cm-1": 420, "symmetry": "B1", "area_percent_of_strongest": 1, "kinetic_energy_and_motion": "C 57%, S 16%; bends C₆H₄N₂S groups"}, {"frequency_cm-1": 423, "symmetry": "A2", "area_percent_of_strongest": 2, "kinetic_energy_and_motion": "C 58%, N 16%, S 15%; bends C₆H₄N₂S groups"}, {"frequency_cm-1": 446, "symmetry": "A1", "area_percent_of_strongest": 4, "kinetic_energy_and_motion": "C 44%, N 36%; bends C₆H₄N₂S groups"}, {"frequency_cm-1": 496, "symmetry": "B2", "area_percent_of_strongest": "<1", "kinetic_energy_and_motion": "C 52%, S 40%; bends C₆H₄N₂S groups"}, {"frequency_cm-1": 505, "symmetry": "A1", "area_percent_of_strongest": 82, "kinetic_energy_and_motion": "C 53%, S 39%; bends C₆H₄N₂S groups"}, {"frequency_cm-1": 506, "symmetry": "B2", "area_percent_of_strongest": "<1", "kinetic_energy_and_motion": "N 53%, C 29%; bends C₆H₄N₂S groups"}, {"frequency_cm-1": 528, "symmetry": "A1", "area_percent_of_strongest": 4, "kinetic_energy_and_motion": "C 52%, N 32%; bends C₆H₄N₂S groups"}, {"frequency_cm-1": 558, "symmetry": "B1", "area_percent_of_strongest": "<1", "kinetic_energy_and_motion": "C 66%, H 21%; bends C₆H₄N₂S groups"}, {"frequency_cm-1": 560, "symmetry": "A2", "area_percent_of_strongest": "<1", "kinetic_energy_and_motion": "C 68%, H 20%; bends C₆H₄N₂S groups"}, {"frequency_cm-1": 614, "symmetry": "B1", "area_percent_of_strongest": 6, "kinetic_energy_and_motion": "C 71%, N 18%; bends C₆H₄N₂S groups"}, {"frequency_cm-1": 618, "symmetry": "A2", "area_percent_of_strongest": "<1", "kinetic_energy_and_motion": "C 72%, N 17%; bends C₆H₄N₂S groups"}, {"frequency_cm-1": 666, "symmetry": "B2", "area_percent_of_strongest": "<1", "kinetic_energy_and_motion": "C 62%, S 22%; bends C₆H₄N₂S groups"}, {"frequency_cm-1": 678, "symmetry": "A1", "area_percent_of_strongest": 8, "kinetic_energy_and_motion": "C 62%, S 22%; bends C₆H₄N₂S groups"}, {"frequency_cm-1": 747, "symmetry": "B2", "area_percent_of_strongest": "<1", "kinetic_energy_and_motion": "H 69%, C 30%; bends C₆H₄N₂S groups"}, {"frequency_cm-1": 764, "symmetry": "B1", "area_percent_of_strongest": "<1", "kinetic_energy_and_motion": "C 66%, H 30%; bends C₆H₄N₂S groups"}, {"frequency_cm-1": 779, "symmetry": "A1", "area_percent_of_strongest": 2, "kinetic_energy_and_motion": "H 79%, C 20%; bends C₆H₄N₂S groups"}, {"frequency_cm-1": 785, "symmetry": "A2", "area_percent_of_strongest": "<1", "kinetic_energy_and_motion": "C 88%; bends C₆H₄N₂S groups"}, {"frequency_cm-1": 835, "symmetry": "B2", "area_percent_of_strongest": "<1", "kinetic_energy_and_motion": "N 91%; stretches N–S symmetrically"}, {"frequency_cm-1": 838, "symmetry": "B1", "area_percent_of_strongest": 1, "kinetic_energy_and_motion": "N 32%, H 30%, C 29%; bends C₆H₄N₂S groups"}, {"frequency_cm-1": 849, "symmetry": "B1", "area_percent_of_strongest": "<1", "kinetic_energy_and_motion": "N 38%, C 28%, H 23%"}, {"frequency_cm-1": 862, "symmetry": "A1", "area_percent_of_strongest": 32, "kinetic_energy_and_motion": "N 91%; stretches N–S symmetrically"}, {"frequency_cm-1": 863, "symmetry": "A2", "area_percent_of_strongest": "<1", "kinetic_energy_and_motion": "N 65%, S 16%; stretches N–S antisymmetrically"}, {"frequency_cm-1": 873, "symmetry": "B2", "area_percent_of_strongest": "<1", "kinetic_energy_and_motion": "N 46%, C 37%; stretches C–C symmetrically"}, {"frequency_cm-1": 875, "symmetry": "A1", "area_percent_of_strongest": 4, "kinetic_energy_and_motion": "N 46%, C 36%; stretches C–C symmetrically"}, {"frequency_cm-1": 901, "symmetry": "A2", "area_percent_of_strongest": "<1", "kinetic_energy_and_motion": "H 65%, C 26%; bends C₆H₄N₂S groups"}, {"frequency_cm-1": 924, "symmetry": "B1", "area_percent_of_strongest": 3, "kinetic_energy_and_motion": "C 59%, N 31%; bends C₆H₄N₂S groups"}, {"frequency_cm-1": 929, "symmetry": "A2", "area_percent_of_strongest": "<1", "kinetic_energy_and_motion": "C 60%, N 29%; bends C₆H₄N₂S groups"}, {"frequency_cm-1": 954, "symmetry": "B2", "area_percent_of_strongest": "<1", "kinetic_energy_and_motion": "H 73%, C 27%; bends C₆H₄N₂S groups"}, {"frequency_cm-1": 992, "symmetry": "A1", "area_percent_of_strongest": "<1", "kinetic_energy_and_motion": "H 69%, C 31%; bends C₆H₄N₂S groups"}, {"frequency_cm-1": 998, "symmetry": "B1", "area_percent_of_strongest": "<1", "kinetic_energy_and_motion": "H 73%, C 27%; bends C₆H₄N₂S groups"}, {"frequency_cm-1": 1008, "symmetry": "B2", "area_percent_of_strongest": "<1", "kinetic_energy_and_motion": "C 56%, H 43%; stretches C–C"}, {"frequency_cm-1": 1020, "symmetry": "A2", "area_percent_of_strongest": "<1", "kinetic_energy_and_motion": "H 79%, C 21%; bends C₆H₄N₂S groups"}, {"frequency_cm-1": 1031, "symmetry": "A1", "area_percent_of_strongest": 5, "kinetic_energy_and_motion": "C 50%, H 49%"}, {"frequency_cm-1": 1142, "symmetry": "B1", "area_percent_of_strongest": 2, "kinetic_energy_and_motion": "H 74%, C 24%; bends C₆H₄N₂S groups"}, {"frequency_cm-1": 1161, "symmetry": "B2", "area_percent_of_strongest": "<1", "kinetic_energy_and_motion": "H 82%; bends C₆H₄N₂S groups"}, {"frequency_cm-1": 1164, "symmetry": "A2", "area_percent_of_strongest": "<1", "kinetic_energy_and_motion": "H 66%, C 30%; bends C₆H₄N₂S groups"}, {"frequency_cm-1": 1180, "symmetry": "A1", "area_percent_of_strongest": 52, "kinetic_energy_and_motion": "H 83%; bends C₆H₄N₂S groups"}, {"frequency_cm-1": 1250, "symmetry": "B1", "area_percent_of_strongest": "<1", "kinetic_energy_and_motion": "C 52%, H 36%"}, {"frequency_cm-1": 1268, "symmetry": "A2", "area_percent_of_strongest": "<1", "kinetic_energy_and_motion": "C 46%, H 42%; bends C₆H₄N₂S groups"}, {"frequency_cm-1": 1308, "symmetry": "B2", "area_percent_of_strongest": "<1", "kinetic_energy_and_motion": "C 58%, N 23%, H 19%; stretches C–N"}, {"frequency_cm-1": 1309, "symmetry": "A1", "area_percent_of_strongest": 60, "kinetic_energy_and_motion": "C 57%, N 23%, H 20%; stretches C–N"}, {"frequency_cm-1": 1349, "symmetry": "B1", "area_percent_of_strongest": 5, "kinetic_energy_and_motion": "C 45%, H 36%, N 18%"}, {"frequency_cm-1": 1355, "symmetry": "A2", "area_percent_of_strongest": "<1", "kinetic_energy_and_motion": "C 45%, H 37%, N 18%"}, {"frequency_cm-1": 1398, "symmetry": "B2", "area_percent_of_strongest": "<1", "kinetic_energy_and_motion": "C 86%; stretches C–C antisymmetrically"}, {"frequency_cm-1": 1400, "symmetry": "A1", "area_percent_of_strongest": 24, "kinetic_energy_and_motion": "C 88%; stretches C–C antisymmetrically"}, {"frequency_cm-1": 1458, "symmetry": "B2", "area_percent_of_strongest": "<1", "kinetic_energy_and_motion": "C 73%, H 26%; stretches C–C"}, {"frequency_cm-1": 1468, "symmetry": "A1", "area_percent_of_strongest": 80, "kinetic_energy_and_motion": "C 68%, H 31%; stretches C–C"}, {"frequency_cm-1": 1503, "symmetry": "B1", "area_percent_of_strongest": 5, "kinetic_energy_and_motion": "C 71%, H 25%"}, {"frequency_cm-1": 1504, "symmetry": "A2", "area_percent_of_strongest": "<1", "kinetic_energy_and_motion": "C 70%, H 26%"}, {"frequency_cm-1": 1565, "symmetry": "B2", "area_percent_of_strongest": "<1", "kinetic_energy_and_motion": "C 88%; stretches C–C"}, {"frequency_cm-1": 1566, "symmetry": "A1", "area_percent_of_strongest": 5, "kinetic_energy_and_motion": "C 87%; stretches C–C"}, {"frequency_cm-1": 1622, "symmetry": "B1", "area_percent_of_strongest": 3, "kinetic_energy_and_motion": "C 90%; stretches C–C"}, {"frequency_cm-1": 1626, "symmetry": "A2", "area_percent_of_strongest": "<1", "kinetic_energy_and_motion": "C 89%; stretches C–C"}, {"frequency_cm-1": 3170, "symmetry": "B1", "area_percent_of_strongest": 1, "kinetic_energy_and_motion": "H 92%; stretches C–H"}, {"frequency_cm-1": 3171, "symmetry": "A2", "area_percent_of_strongest": "<1", "kinetic_energy_and_motion": "H 92%; stretches C–H"}, {"frequency_cm-1": 3177, "symmetry": "B2", "area_percent_of_strongest": "<1", "kinetic_energy_and_motion": "H 92%; stretches C–H"}, {"frequency_cm-1": 3178, "symmetry": "A1", "area_percent_of_strongest": 4, "kinetic_energy_and_motion": "H 92%; stretches C–H"}, {"frequency_cm-1": 3193, "symmetry": "B1", "area_percent_of_strongest": "<1", "kinetic_energy_and_motion": "H 91%; stretches C–H"}, {"frequency_cm-1": 3195, "symmetry": "B2", "area_percent_of_strongest": "<1", "kinetic_energy_and_motion": "H 91%; stretches C–H"}, {"frequency_cm-1": 3202, "symmetry": "A2", "area_percent_of_strongest": "<1", "kinetic_energy_and_motion": "H 92%; stretches C–H"}, {"frequency_cm-1": 3203, "symmetry": "A1", "area_percent_of_strongest": 6, "kinetic_energy_and_motion": "H 92%; stretches C–H"}], "optical_modes_by_where_symmetry_allows_them": {"Raman": "21A2", "Raman and infrared": "21A1 + 22B1 + 23B2"}, "mean_electronic_permittivity": 4.53}, "ground_state": {"method": "r²SCAN+rVV10", "program": "dft", "energy_above_hull_meV_per_atom": 294, "magnetic_order": "none"}, "notes_on_the_results": {"notes": ["Its lines under 50 cm⁻¹ aren't counted among the strongest, in the shares or in the efficiencies. They lie close to the laser's own line, and their areas go nearly as the inverse square of an unsure frequency. As calculated, and in percent of the strongest line above 50 cm⁻¹, those areas are 22 at 32, under 1 at 46 and 2 at 47 cm⁻¹.", "The line at 505 cm⁻¹ is 82% as strong as the strongest, so a small error could make them change places.", "For the three strongest lines above 50 cm⁻¹, the sites with at least 15% of the kinetic energy are: C3 (46%) and S (22%) in the A1 line at 102 cm⁻¹; S (39%), C3 (33%) and C1 (19%) in the A1 line at 505 cm⁻¹; C1 (49%) and H1 (26%) in the A1 line at 1468 cm⁻¹. An element's sites are numbered in the structure's order.", "With a least direct gap of only 0.84 eV in r²SCAN+rVV10, the Raman strengths are rough, and in our test a gap of 1.2 eV gave ZnO the wrong strongest line. They grow fast as a gap narrows, so any error in the gap shows in them, and a laser of 2.33 eV that is near the real gap, or above it, gives other strengths, by resonance.", "The remaining notes are on the crystal's structure and ground state.", "Its volume ends 6% smaller than in the measured structure from which it began. The calculation leaves out thermal and zero-point expansion."]}, "run_times": {"this_property": ["r²SCAN+rVV10 finite-difference Γ-point phonons with their ground state, 2 runs (30 atoms): 6.2 min (81 k-points) and 21 min (324 k-points) on 16 vCPUs (AMD EPYC).", "r²SCAN DFPT permittivity and Born charges with their ground state (30 atoms, 81 k-points, further k-points of its own for the field's response): 29 s on 16 vCPUs (AMD EPYC).", "r²SCAN DFPT Raman tensors and χ⁽²⁾ with their ground state (30 atoms, 24 k-points, further k-points of its own for the field's response): 3.0 min on 16 vCPUs (Intel Xeon).", "Together these used 8.3 vCPU-hours."]}}